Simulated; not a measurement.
{"formula": "Pd2IrTe2", "space_group": "Ibam", "property": "relaxed structure and formation energy", "method": {"name": "r²SCAN", "program": "our DFT code", "known_error": "On compounds other than oxides and halides in our tests, it missed measured formation enthalpies by 0.06 eV per atom and volumes by 1.6% on average. Its competing phases and elements may have used any of our builds. Put on one zero, their energies agreed within 0.13 meV per atom in nine of ten, but about one magnetic run in fifty ended in another state."}, "notes": ["A learned potential took the relaxation's first steps, and DFT finished it. No distortion of lower symmetry was looked for, except any that an order of spins or orbitals brings, so the crystal may be unstable against one.", "The values with spin–orbit coupling rest on a further run, with no atom moved. All the others leave it out. In our tests on six compounds, our DFT code and VASP differed by 0.01 eV per atom on average in the coupling's effect on the formation energy.", "The hull is built from a list of measured and predicted phases of these elements, in the same method. Most of those were relaxed by a learned potential and then loosely by DFT, which in a few left the potential's cell as it was.", "In our tests the cohesive energies of 22 transition metals missed by 0.4 eV per atom on average, and a compound carries its elements' errors in proportion.", "The states at the Fermi level are averaged over about 0.1 eV.", "The formation energy is relative to fcc Pd (ferromagnetic in r²SCAN, unlike the real metal; the moments lower that metal by about 10 meV per Pd atom), fcc Ir and trigonal Te.", "Our list of phases has no other structure of this formula, so none was compared."], "structure": {"cell": {"a": 6.408, "b": 10.962, "c": 5.599}, "sites": [["Pd", "8j", 0.1388, 0.3913, 0], ["Ir", "4a", 0, 0, 0.25], ["Te", "8j", 0.2344, 0.1461, 0]], "relaxed_in": "r²SCAN", "before_relaxation": {"source": "a calculated one from the Alexandria database", "space_group": "Ibam", "cell": {"a": 6.457, "b": 11.024, "c": 5.615}, "sites": [["Pd", "8j", 0.1384, 0.3918, 0], ["Ir", "4a", 0, 0, 0.25], ["Te", "8j", 0.2342, 0.1474, 0]]}}, "values": {"formation_energy_eV_per_atom": -0.259, "energy_above_hull_meV_per_atom": 75, "cohesive_energy_eV_per_atom": 4.23, "band_gap_eV": 0.0, "states_at_fermi_level_per_eV_per_atom": 0.29, "unenhanced_sommerfeld_coefficient_mJ_per_K2_per_mol_of_atoms": 0.69, "density_g_per_cm3": 11.15, "volume_Å3_per_atom": 19.67, "magnetic_order": "none", "formation_energy_with_spin_orbit_eV_per_atom": -0.238, "band_gap_with_spin_orbit_eV": 0.0, "states_at_fermi_level_with_spin_orbit_per_eV_per_atom": 0.31, "dimensions_of_bonding": 3, "is_polar": false, "nearest_neighbours_Å": {"Ir–Te": 2.6, "Pd–Te": 2.62}, "neighbours": {"Pd": "5 Te at 2.62 to 2.94 Å, 2 Ir at 2.96 Å and 3 Pd (1 at 2.97 and 2 at 3.32 Å)", "Ir": "4 Te at 2.60 Å, 2 Ir at 2.80 Å and 4 Pd at 2.96 Å [IrTe₄ tetrahedron, angles 104 to 115°]", "Te": "2 Ir at 2.60 Å and 5 Pd at 2.62 to 2.94 Å"}, "lowest_mixture_of_other_formulas": [{"formula": "Pd3Te2", "space_group": "R32", "share_of_atoms": 0.667, "formation_energy_eV_per_atom": -0.398, "structure_is_from": "OQMD"}, {"formula": "IrTe2", "space_group": "Pnma", "share_of_atoms": 0.2, "formation_energy_eV_per_atom": -0.346, "structure_is_from": "the Materials Project"}, {"formula": "Ir", "share_of_atoms": 0.133}], "energy_above_that_mixture_meV_per_atom": 75}, "notes_on_the_results": {"notes": ["Through its 5 Te, Pd shares edges with 7 Pd and 2 Ir, and corners with 6 Pd (Pd–Te–Pd 112 to 177°) and 6 Ir. Through its 4 Te, Ir shares edges with 4 Pd and 2 Ir, and corners with 12 Pd.", "The relaxed crystal is itself among the listed phases, one built by analogy.", "No lower state came from starting with parallel or opposed spins.", "Its electrons could fill whole bands, but these overlap the next by at least 1.17 eV."]}, "run_times": {"relaxation_and_ground_state": ["The learned potential PET-MAD, first guess at the structure, which DFT may not use (10 atoms): 11 s on 4 vCPUs (AMD EPYC).", "Our DFT code, r²SCAN single point, 8 runs (10 atoms): from 9 s (200 k-points, light settings) to 23 s (200 k-points, spin-polarised, light settings) on 4 vCPUs (AMD EPYC), summing to 1.9 min.", "Our DFT code, r²SCAN single point, 5 runs: from 10 s (10 atoms, 576 k-points) to 38 s (20 atoms, 128 k-points, spin-polarised, light settings) on 16 vCPUs, summing to 1.8 min.", "Our DFT code, r²SCAN relaxation, 2 runs (10 atoms): 17 s (576 k-points, 5 steps) and 22 s (240 k-points, 6 steps) on 16 vCPUs.", "Our DFT code, r²SCAN single point with band energies (10 atoms, 240 k-points, bands at 193 k-points): 15 s on 16 vCPUs (AMD EPYC).", "Our DFT code, r²SCAN single point with density of states (10 atoms, 135 k-points, 1,080-point k-mesh for the density of states): 12 s on 16 vCPUs (AMD EPYC).", "Our DFT code, r²SCAN+SOC single point with density of states (10 atoms, 135 k-points, 1,080-point k-mesh for the density of states): 38 s on 16 vCPUs (AMD EPYC).", "Together these used 64 vCPU-minutes."]}}